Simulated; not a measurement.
{"formula": "TlSrTiBr6", "space_group": "Cc", "property": "refractive index and optical absorption", "method": {"name": "r²SCAN+U+rVV10 by independent particles, moved to HSE06's gap, without excitons, local fields, phonons or spin–orbit coupling", "program": "dft", "known_error": "We have no test on magnets, and in our tests on 54 other crystals with direct gaps over 1.2 eV, it missed the refractive index measured below the gap by 3% on average."}, "notes": ["In a magnet one shift for all transitions is crude, and those within an ion's own shell, which colour many such crystals, are missing. Local fields would lower the index and the absorption most for light polarised perpendicular to its layers. In our tests on four layered semiconductors, that index less the one within the layers was 0.2 to 0.6 too high, so a large birefringence may be half the real one, and a small one many times too small or of the wrong sign. If p, d or f levels of Tl form a band edge, spin–orbit coupling mixes them, which can brighten a weak or forbidden transition, though not one that parity forbids, and can shrink the spread between polarisations.", "The onsets share the error of HSE06's gap. In our tests on 44 magnetic insulators of 3d metals, HSE06 missed the measured gap, mostly an edge of absorption, by 0.7 eV on average, and was usually too wide.", "Coordinates of k are in the reciprocal axes of the conventional cell.", "The remaining notes are on the crystal's structure and ground state.", "In our tests on five chlorides and bromides, the gap in r²SCAN with a U was up to 1.5 eV too narrow.", "r²SCAN+U+rVV10 can choose the wrong magnetic order, or give one to a crystal that really has none.", "A U can give moments to a compound with one d electron that really has none, as it does the metal SrVO₃, and VO₂, whose ions really pair.", "With a U, an order of the d orbitals can distort a crystal far more than it really does."], "caution": "The crystal's structure or ground state is in some doubt; see the notes after the results.", "structure": {"cell": {"a": 7.341, "b": 12.583, "c": 11.874, "beta": 90.04}, "sites": [["Tl", "4a", 0, 0.0035, 0], ["Sr", "4a", 0.0023, 0.3253, 0.3241], ["Ti", "4a", 0.0002, 0.3388, 0.8833], ["Br", "4a", 0.0615, 0.4989, 0.5092], ["Br", "4a", 0.2127, 0.2261, 0.0105], ["Br", "4a", 0.2274, 0.2128, 0.5126], ["Br", "4a", 0.2931, 0.0326, 0.2665], ["Br", "4a", 0.2952, 0.3794, 0.7646], ["Br", "4a", 0.4156, 0.3277, 0.2664]], "relaxed_in": "r²SCAN+U+rVV10 (U = 1.4 eV on Ti)", "starting_structure": "a calculated one from the Alexandria database"}, "values": {"refractive_index_at_long_wavelengths": 2.02, "electronic_permittivity": 4.07, "refractive_index_at_589_nm": 2.1, "refractive_index_at_589_nm_by_polarisation": {"at 18° from c": 2.06, "at 19° from a": 2.11, "along b": 2.12}, "birefringence_at_long_wavelengths": 0.053, "birefringence_at_589_nm": 0.06, "abbe_number": null, "onset_of_direct_absorption_at_1_per_μm_eV": 2.67, "onset_above_band_gap_eV": 0.09, "onset_of_direct_absorption_at_10_per_μm_eV": 3.81, "direct_absorption_at_589_nm_per_μm": 0, "efficiency_of_an_ideal_solar_cell_0.5_μm_thick_by_direct_absorption_percent": 5.1}, "ground_state": {"method": "r²SCAN+U+rVV10", "program": "dft", "energy_above_hull_meV_per_atom": 36, "magnetic_order": "ferromagnetic", "kind_of_order_is_decided_in_this_method": false}, "notes_on_the_results": {"notes": ["Every transition is moved up by 0.89 eV, which makes the least direct gap 2.58 eV, as in HSE06. That is also its band gap.", "The transition across r²SCAN+U+rVV10's least direct gap, at the zone-boundary point k = (0.5, 0.5, −0.5), is forbidden or nearly so: its Kane energy 2|p|²/m is under 0.01 eV. The first transition at that point whose mean Kane energy is 1 eV or more lies 2.84 eV higher.", "Some polarisation reaches 1 per μm at 2.64 eV, and at 2.73 eV all of them do, a spread of 0.09 eV. The first polarisation lies at 41° from a and the last along b, 90° apart.", "Up to 10 eV, the mean ε₂, smoothed by 0.1 eV, has peaks of 0.20 at 2.8 eV and 5.8 at 6.7 eV.", "The mean index rises by 0.0818 from 656 to 486 nm, for an Abbe number of 13.4, which doesn't count, since the crystal absorbs at or near those wavelengths.", "Sunlight (AM1.5G) offers 5.3 mA/cm² above the band gap of 2.58 eV, of which a film 500 nm thick on a mirror, with no reflection at its front, absorbs 2.4. With only the radiative loss of a perfect absorber with that gap, a film's efficiency would be 5.1%.", "The remaining notes are on the crystal's structure and ground state.", "The crystal's relaxation moved far from the starting structure.", "The crystal's relaxation began in space group P-31c with 18 atoms in the primitive cell, and didn't keep that symmetry.", "The magnetic order is undecided, since the lowest states are too close to rank with confidence. The spins lie 7.2 Å or more apart and hardly couple, so they would be paramagnetic at all but the lowest temperatures.", "The gap depends on the order: in r²SCAN+U+rVV10 and on the same k-points, another state, with opposed spins and no net moment, has a gap that is 0.05 eV wider."]}, "run_times": {"this_property": ["HSE06 single point with band energies (18 atoms, 18 k-points, bands at 5 k-points, spin-polarised): 3.1 min on 16 vCPUs (Intel Xeon).", "r²SCAN+U+rVV10 single point with independent-particle optics (18 atoms, 96 k-points, 194 bands, k·p interpolation between the k-points, spin-polarised): 3.3 min on 16 vCPUs (Intel Xeon).", "r²SCAN+U+rVV10 single point with independent-particle optics (18 atoms, 96 k-points, 1 k-point for the optics, 55 empty bands, spin-polarised): 2.9 min on 16 vCPUs (Intel Xeon).", "Together these used 2.5 vCPU-hours."]}}